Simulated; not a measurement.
{"formula": "HoB12", "space_group": "Fm-3m", "property": "plasma frequency and Fermi velocity", "method": {"name": "r²SCAN", "program": "Our DFT code and BoltzTraP2 26.3.1", "known_error": "In our tests on 28 metals, its plasma frequencies missed the measured ones by 13% in the median and were mostly too high, most of all in the magnets Fe and FeSn, at 1.7 and 2.6 times the measured."}, "notes": ["BoltzTraP2 interpolated the bands from 73 irreducible k-points. The sums over the Fermi surface are at 300 K, without spin–orbit coupling. The plasma frequency is Drude's, unscreened. All electrons are taken to have one mean free path λ, which isn't calculated. Correlations that make electrons heavier are left out.", "The remaining notes are on the crystal's structure and ground state.", "Ho is calculated as trivalent, with its 4f electrons held in the core, so their moment and levels are left out. Its PAW file is pslibrary's, regenerated with an added f projector that was set by agreement with VASP."], "structure": {"cell": {"a": 7.475}, "sites": [["Ho", "4a", 0, 0, 0], ["B", "48i", 0.5, 0.169, 0.169]], "relaxed_in": "r²SCAN", "starting_structure": "a calculated one from the Materials Project"}, "values": {"plasma_frequency_eV": 5.38, "rms_fermi_velocity_1e5_m_per_s": 10.9, "resistivity_times_mean_free_path_1e-16_ohm_m2": 18.5}, "ground_state": {"method": "r²SCAN", "program": "our DFT code", "energy_above_hull_meV_per_atom": 0, "magnetic_order_without_4f_moments": "none"}, "run_times": {"this_property": ["Our DFT code, r²SCAN single point with band energies, 2 runs (13 atoms, 432 k-points): 6 s (bands at 35 k-points) and 7 s (bands at 73 k-points) on 4 vCPUs (AMD EPYC).", "Our DFT code, r²SCAN single point with band energies (13 atoms, 432 k-points, bands at 320 k-points): 7 s on 16 vCPUs (AMD EPYC).", "BoltzTraP2, band interpolation and Boltzmann transport, 2 runs (13 atoms, 2 bands): 6 s (35 irreducible k-points) and 7 s (73 irreducible k-points) on 4 vCPUs (AMD EPYC).", "Together these used 3.6 vCPU-minutes."]}}